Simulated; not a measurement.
{"film": "amorphous In–Ga–Zn oxide (In:Ga:Zn = 5:1:3)", "defect": "one added H", "method": "Plane-wave PAW DFT in VASP 6.6.1, with the potentials In_d, Ga_d_GW, Zn, O and H, at 450 eV, in a periodic amorphous cell of about 72 metal atoms, made self-consistent at the one k-point (¼, ¼, ¼). Each run begins with a rough one in PBEsol, which in a charged cell gives a BRMIX warning, as it starts from neutral atoms. Every run is a single point at a structure that r²SCAN relaxed in our DFT code, in a cell that a learned potential had quenched. A defect's structure is a minimum from a search about one site. It needn't be the lowest there, nor its charge the stable one. The cell has one defect for about 100 O, and a uniform background cancels any charge. Its O are matched to the perfect film's by the least movement, which also names any vacant site, and a distance from the defect is from the nearest of that site and its H. r²SCAN and LAK are meta-GGAs, and HSE06 is a screened hybrid. A quadrupole coupling, as NMR sees it, is C_Q = eQV_zz/h, where V_zz is the largest principal value in size of the electric field gradient at the nucleus, with the atoms at rest and no spin. η is that tensor's asymmetry, from 0 to 1, and near 1 the sign of C_Q means little. Q is 2.85783 for ²H, −25.58 for ¹⁷O, 772 for ¹¹⁵In, 107 for ⁷¹Ga and 122 for ⁶⁷Zn, in mb (Pyykkö, Mol. Phys. 116, 1328, 2018), the last good to 8%. The cores are frozen, so their polarisation is left out. The atoms described are any H, any hydroxyl's O, the nearest metal to any H on metal and, where electrons are trapped, the nearby metal or pair of metals whose spheres gain most s electrons in r²SCAN. Beside an H, those must also match the metals that hold the electrons in our DFT code. If that leaves no O or no metal, the most changed one is added, which is that within 4 Å whose 1s level the defect moves most, up or down. In, Ga and Zn count as bonded to O within 2.65, 2.35 and 2.5 Å, and to H within 2.45, 2.2 and 2.25, and H to O within 1.3.", "film's_making": "The film is modelled by 6 cubic, periodic and stoichiometric cells of 168 atoms, with no surface and no hydrogen of their own. A learned potential cooled each from a melt, at 10 K/ps from 1,900 to 700 K, at no pressure. 2 more of this film's cells were dropped for beginning to crystallise. r²SCAN relaxed the cells to zero pressure, though a cube keeps a shear stress of about 1 GPa, and aged them: it put a vacancy (neutral, and +2) or a proton at each O, or a hydride beside each metal atom, relaxed, undid that and relaxed again, and kept any form that was over 0.04 eV lower with no O–O or metal–metal bond. A wider search can still find lower ones. A sputtered or ALD film isn't made so, and its structure may differ.", "known_errors": "Against PySCF's r²SCAN with all electrons in 11 small molecules, the gradients at In, Ga and Zn were on average 10 to 12% too small with the usual potentials, and 2 to 4% with semicore ones, which free the next s and p shells. With either they were about 4% too small at O, and 3% too large at H. In four cells of amorphous InGaZnO₄, semicore potentials raised In's by 10%, Ga's by 9% and Zn's by 4%. No value here is corrected for that. In five defects' cells with the usual potentials, a cutoff of 600 eV or four k-points moved an element's in r²SCAN by under 1% on average. No larger cell was tried, and no second code has repeated a film.", "lab_check": "Against seven measured couplings of Zn, Ga and O in crystalline oxides and hydroxides, r²SCAN's median miss was 20%, which misses our bar of 15%, LAK's 20% and HSE06's 18%. r²SCAN's were 20 to 26% too small at three Ga, 43% at the one Zn, and up to 17% too large at three O. With semicore potentials, which we tried afterwards, its median miss was 18%. We found none at In or H, or in a film.", "series": "Quadrupole couplings: added H atoms in amorphous In–Ga–Zn oxide (In:Ga:Zn = 5:1:3)", "cell": {"name": "cell 2, site 135", "atoms_with_no_defect": "In40 Ga8 Zn24 O96", "side_Å": 12.97, "film's_density_g/cm³": 6.31}, "charge": "−1", "hydrogen_is": "a hydroxyl", "atoms_within_4_Å_of_the_defect_or_described_below,_by_their_numbers_in_this_cell,_xyz_in_Å": "H 168: 0.00 0.00 0.00; O 79: -0.37 -0.81 0.61; O 157: 0.42 0.98 -0.88; Zn 50: -0.80 0.13 2.28; Ga 40: 1.13 -2.04 0.77; In 27: 1.28 -0.37 -2.22; O 135: -1.13 -0.49 -2.44; In 1: -2.16 -1.45 -0.89; In 10: 0.96 2.56 0.46; O 107: 2.10 -1.67 -0.73; In 15: -1.45 1.59 -1.80; O 142: -0.21 2.03 2.22; O 124: 2.68 1.43 0.99; O 134: -1.11 3.12 -0.34; O 99: 2.13 -1.42 2.17; O 122: 0.21 -3.61 0.96; O 136: -1.22 -3.15 -1.81; O 85: -3.05 -2.21 0.81; In 14: -3.60 1.39 0.01; O 110: 3.23 0.57 -2.19; O 144: -2.52 -0.24 3.08", "about_this_form": ["Its H is bonded as at charge +1, and metals nearby trap the two further electrons. Except in Ga-rich films with no In, such forms nearly always lie over their site's form at +1 in HSE06, even with the Fermi level at the conduction edge."], "nuclei": [{"nucleus": "²H of atom 168", "is": "a hydroxyl's H", "neighbours_(and_how_many_O_each_metal_has)": "nearest O at 1.082 and 1.38 Å; its O has Ga at 1.95 Å (4 O), Zn at 1.96 Å (4 O), In at 2.43 Å (5 O)", "C_Q_MHz": {"r²SCAN": 0.066, "LAK": 0.06, "HSE06": 0.064}, "η": {"r²SCAN": 0.14, "LAK": 0.17, "HSE06": 0.15}}, {"nucleus": "¹⁷O of atom 79", "is": "a hydroxyl's O", "neighbours_(and_how_many_O_each_metal_has)": "Ga at 1.95 Å (4 O), Zn at 1.96 Å (4 O), In at 2.43 Å (5 O); H at 1.082 Å", "from_the_defect_Å": 1.08, "in_the_perfect_film": "Ga at 1.83 Å (4 O), Zn at 1.92 Å (4 O), In at 2.12 Å (5 O)", "moved_from_there_Å": 0.14, "in_the_perfect_film_in_r²SCAN": {"C_Q_MHz": 4.53, "η": 0.26}, "C_Q_MHz": {"r²SCAN": 1.8, "LAK": 1.85, "HSE06": 1.78}, "η": {"r²SCAN": 0.66, "LAK": 0.9, "HSE06": 0.67}}, {"nucleus": "¹¹⁵In of atom 14", "is": "a metal with a share of the trapped electrons", "neighbours": "O at 2.09, 2.11 and 2.19 Å; nearest metal In at 2.81 Å", "from_the_defect_Å": 3.85, "in_the_perfect_film": "O at 2.02, 2.07, 2.08, 2.15 and 2.25 Å; nearest metal In at 3.12 Å", "moved_from_there_Å": 0.68, "s_electrons_gained_in_r²SCAN": 0.17, "in_the_perfect_film_in_r²SCAN": {"C_Q_MHz": 194, "η": 0.9}, "C_Q_MHz": {"r²SCAN": -295, "LAK": -316, "HSE06": -317}, "η": {"r²SCAN": 0.64, "LAK": 0.59, "HSE06": 0.65}}], "other_atoms_within_4_Å": {"columns": "the atom (and its neighbours), its distance from the defect in Å, C_Q in MHz in the perfect film in r²SCAN, the same here in r²SCAN, LAK and HSE06, and η here in r²SCAN", "rows": ["O 157 (In3, was In3Zn) 1.38 2.89 -2.40 -2.19 -2.59 0.39", "Zn 50 (4 O) 2.42 21.9 23.5 24.1 23.8 0.33", "Ga 40 (4 O) 2.46 10.6 21.1 21.4 22.1 0.51", "In 27 (6 O) 2.59 -158 186 185 197 0.43", "O 135 (In4) 2.73 0.85 -2.43 -2.17 -2.53 0.65", "In 1 (5 O) 2.75 -278 -377 -371 -398 0.72", "In 10 (6 O, was 5 O) 2.77 216 118 117 127 0.89", "O 107 (InGaZn) 2.78 4.90 4.56 4.32 4.73 0.68", "In 15 (5 O) 2.80 276 34 39 40 0.93", "O 142 (In2Zn2) 3.01 2.47 1.62 1.47 1.76 0.70", "O 124 (In3) 3.19 4.90 5.39 4.97 5.70 0.58", "O 134 (In2GaZn, was In3Zn) 3.33 2.55 -2.42 -2.25 -2.50 0.56", "O 99 (In2Ga) 3.35 4.79 4.95 4.47 5.25 0.32", "O 122 (GaZn2) 3.74 5.11 5.36 4.97 5.51 0.65", "O 136 (In2Zn2) 3.83 1.83 1.79 1.66 1.92 0.78", "O 85 (In2Ga) 3.85 4.18 4.42 4.07 4.63 0.81", "O 110 (In2Zn2) 3.95 3.02 3.32 3.08 3.49 0.50", "O 144 (InGaZn2) 3.98 4.05 3.29 3.05 3.46 0.79"]}, "run_times": ["r²SCAN ground state, with core levels and field gradients, in VASP, 2 runs (168 to 169 atoms): 593 to 727 s each on 16 vCPUs (AMD EPYC, Intel Xeon).", "LAK ground state, with core levels and field gradients, in VASP (169 atoms): 589 s on 16 vCPUs (AMD EPYC).", "HSE06 ground state, with core levels and field gradients, in VASP (169 atoms): 3,711 s on 16 vCPUs (AMD EPYC)."]}